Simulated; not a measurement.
{"formula": "RbLi2PbF5", "space_group": "P4/mmm", "property": "relaxed structure and formation energy", "method": {"name": "r²SCAN", "program": "dft", "known_error": "On oxides and halides in our tests, it missed measured formation enthalpies by 0.07 eV per atom and volumes by 1% on average. Its competing phases and elements may have used any of our builds. Put on one zero, their energies agreed within 0.13 meV per atom in nine of ten, but about one magnetic run in fifty ended in another state."}, "notes": ["A learned potential took the relaxation's first steps, and DFT finished it. No distortion of lower symmetry was looked for, except any that an order of spins or orbitals brings, so the crystal may be unstable against one.", "The values with spin–orbit coupling rest on a further run, with no atom moved. All the others leave it out. In our tests on four compounds of Pb, formation energies lay 0.12 eV per atom below measured enthalpies on average without the coupling, and 0.03 below with it.", "The hull is built from a list of measured and predicted phases of these elements, in the same method. Most of those were relaxed by a learned potential and then loosely by DFT, which in a few left the potential's cell as it was.", "Without spin–orbit coupling, which lowers free atoms of Tl, Pb, Bi and Po, the cohesive energy is too high.", "A label such as F1 counts that element's sites, in the structure's order.", "The formation energy is relative to bcc Rb, bcc Li, fcc Pb and F₂ molecules.", "Our list of phases has no other structure of this formula, so none was compared.", "Without spin–orbit coupling, the gap in r²SCAN of a halide of Tl or Pb is typically about 10% too narrow.", "With spin–orbit coupling a gap in r²SCAN is usually too narrow, so it needn't be nearer the real one than the gap without."], "values": {"formation_energy_eV_per_atom": -2.894, "energy_above_hull_meV_per_atom": 18, "cohesive_energy_eV_per_atom": 4.13, "band_gap_eV": 5.03, "gap_is_direct": true, "least_direct_gap_eV": 5.03, "density_g_per_cm3": 5.34, "volume_Å3_per_atom": 13.87, "magnetic_order": "none", "formation_energy_with_spin_orbit_eV_per_atom": -2.853, "band_gap_with_spin_orbit_eV": 4.71, "least_direct_gap_with_spin_orbit_eV": 4.71, "dimensions_of_bonding": 3, "is_polar": false, "nearest_neighbours_Å": {"Li–F": 1.82, "Pb–F": 2.54, "Rb–F": 2.83}, "neighbours": {"Rb": "12 F (4 at 2.83 and 8 at 3.08 Å) [RbF₁₂ cuboctahedron]", "Li": "5 F (1 at 1.82 and 4 at 2.07 Å) [LiF₅ square pyramid]", "Pb": "8 F at 2.54 Å [PbF₈ cube]", "F1": "2 Li at 1.82 Å (180° apart) and 4 Rb at 2.83 Å", "F2": "2 Li at 2.07 Å (151° apart), 2 Pb at 2.54 Å and 2 Rb at 3.08 Å"}, "shortest_distances_of_other_pairs_Å": {"Rb–Li": 3.37, "Li–Pb": 3.51, "Li–Li": 3.64, "Rb–Pb": 3.89}, "lowest_mixture_of_other_formulas": [{"formula": "RbPbF3", "space_group": "Pnma", "share_of_atoms": 0.556, "formation_energy_eV_per_atom": -2.706, "structure_is_by_analogy": true}, {"formula": "LiF", "space_group": "Fm-3m", "share_of_atoms": 0.444, "formation_energy_eV_per_atom": -3.171, "structure_is_from": "the Materials Project"}], "energy_above_that_mixture_meV_per_atom": 18}, "structure": {"cell": {"a": 4.003, "c": 7.788}, "sites": [["Rb", "1a", 0, 0, 0], ["Li", "2h", 0.5, 0.5, 0.2338], ["Pb", "1b", 0, 0, 0.5], ["F", "1c", 0.5, 0.5, 0], ["F", "4i", 0, 0.5, 0.3001]], "relaxed_in": "r²SCAN", "before_relaxation": {"source": "a calculated one from the Alexandria database", "space_group": "P4/mmm", "cell": {"a": 4.063, "c": 7.965}, "sites": [["Rb", "1a", 0, 0, 0], ["Li", "2h", 0.5, 0.5, 0.2359], ["Pb", "1b", 0, 0, 0.5], ["F", "1c", 0.5, 0.5, 0], ["F", "4i", 0, 0.5, 0.303]]}}, "notes_on_the_results": {"notes": ["Through its 5 F, Li shares edges with 4 Pb, and corners with 5 Li (Li–F–Li 151 to 180°). Through its 8 F, Pb shares edges with 8 Li and 4 Pb. That count leaves out Rb.", "No moments survive from a start with parallel spins.", "The band gap is direct, at R. The valence bands are as high at X, to within 0.01 eV."]}, "run_times": {"relaxation_and_ground_state": ["The learned potential PET-MAD, first guess at the structure, which DFT may not use (9 atoms): 10 s on 4 vCPUs (AMD EPYC).", "r²SCAN single point, 3 runs (9 atoms): from 6 s (75 k-points) to 9 s (294 k-points) on 4 vCPUs (Intel Xeon), summing to 24 s.", "r²SCAN relaxation (9 atoms, 64 k-points, 4 steps): 10 s on 4 vCPUs (Intel Xeon).", "r²SCAN single point with band energies, 3 runs (9 atoms, 64 k-points): from 6 s (bands at 8 k-points) to 11 s (bands at 65 k-points) on 4 vCPUs (Intel Xeon), summing to 24 s.", "r²SCAN+SOC single point with band energies (9 atoms, 75 k-points, bands at 9 k-points): 11 s on 4 vCPUs (Intel Xeon).", "r²SCAN+SOC single point with band energies (9 atoms, 75 k-points, with a search for the band edges over many further k-points): 6 s on 16 vCPUs (Intel Xeon).", "Together these used 6.9 vCPU-minutes."]}}